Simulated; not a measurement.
{"material": "amorphous P₂Zr₂O₉ on Si", "family": "amorphous insulators on silicon, germanium and other cubic channels", "design": {"channel": "Si", "host": "P", "guest": "Zr", "share": 0.5, "nitrogen": 0}, "what": "one periodic stack of amorphous P₂Zr₂O₉ and Si(001), with two interfaces", "formula": "Zr18O97P18Si88", "method": "A stack is periodic, with two abrupt interfaces on Si(001), and has no native oxide, interlayer, hydrogen or fixed charge. The insulator has just enough extra anions to take the electrons of the faces' cut bonds. The insulator was melted and quenched between the faces by the learned potential PET-MAD, with every mass set to 25 u, under restraints that keep the channel whole, its back bonds free of anions, the anions apart and the film unpolarised. Then r²SCAN relaxed it for up to about eight steps at one k-point, with the channel's inner planes held, and lined up the two sides by the potentials at their atoms. The insulator's edges are medians over 6 cells of the glass alone, which PET-MAD quenched and r²SCAN relaxed. They are from PBE0 with 1/ε∞ of exact exchange, in one snapshot of PET-MAD's zero-point and 300 K vibrations. The channel's edges are HSE06's at r²SCAN's lattice, with the valence edge raised as spin–orbit coupling raises r²SCAN's. The code is our DFT code, but for the channel's lattice and spin–orbit shift and the glass's ε∞, which are VASP's.", "check_against_measurements": {"summary": "This method failed its check, against internal photoemission from one group on 12 channels and photoemission from seven groups on silicon. Between channels, a change in the insulator's conduction edge over the channel's valence edge was 0.68 eV off (root mean square), where 0.5 was allowed and predicting no change gives 0.70. A change of insulator was 0.69 eV off for electrons, against 0.64, and 0.87 for holes, against 0.92. Without silica, both were about twice as far off as predicting no change. Against internal photoemission, the conduction edges of insulators other than silica lay 0.5 eV too low on silicon, on average, and 0.5 eV too high on germanium. Barriers for holes were 0.7 eV too high on average, and Al₂O₃'s and HfO₂'s on silicon 0.9 to 2.3 eV too high. Nine of the alloy channels weren't compared, SiGe among them. The channel's gap, which the barrier for electrons subtracts, is unchecked, as are the density, the permittivity and the bonds.", "properties": {}}, "caveats": ["The potential feels no long-range field, and it sets where the ions near the interface end up, and so the interface's dipole. Melting eight pairs again in r²SCAN moved their mean barriers by up to 0.7 eV, and the standard errors leave that out.", "A stack has a gap if r²SCAN gives it over 0.3 eV at its one k-point. The others are averaged in, and the mean is unsound if they are the majority.", "By our own rule, a cell is partly crystallised if its cations' strongest Bragg peak is over half a perfect crystal's. Glassy ones have 0.15 to 0.4 of it, and some lie between.", "The hybrid's gaps of these glasses can miss those of real films by about 2 eV either way. Silica's is 9.9 eV against a measured 8.9 (Afanas'ev and Stesmans, 2000)."], "against_photoemission": "This very pair wasn't compared. In the check's ZrO₂ on Si, the insulator's conduction edge over the channel's valence edge is 0.57 eV below the median of 3 series of measurements (whose values span 1.0 eV), and the barrier for holes is 0.30 eV above the median of 3 series of measurements (whose values span 0.6 eV). This design may miss by another amount.", "this_stack": {"electron_barrier_ev": 2.203, "hole_barrier_ev": 4.292, "r2scan_gap_at_one_k_point_ev": 0.788}, "mean_of_all_stacks": {"electron_barrier_ev": 2.319, "hole_barrier_ev": 4.177, "percent_with_a_gap": 80.0}, "partly_crystallised": false, "strongest_bragg_peak_of_the_cations": 0.211, "mean_atom_of_the_channel_faces": {"bonds_to_insulator_anions": 2.125, "bonds_to_insulator_cations": 0.0, "bonds_along_the_face": 0.0, "share_with_under_four_bonds": 0.0}, "largest_force_left_ev_angstrom": 0.351, "quench_ps": 14.1, "structure_from_learned_potential": {"lattice_angstrom": [[10.88, 0.0, 0.0], [0.0, 10.88, 0.0], [0.0, 0.0, 32.393]], "sites_fractional": [["Si", 0.9938, 0.9934, 0.4103], ["Si", 0.1957, 0.1971, 0.4256], ["Si", 0.9964, 0.4798, 0.4153], ["Si", 0.2687, 0.7627, 0.4176], ["Si", 0.4885, 0.9739, 0.4223], ["Si", 0.824, 0.2609, 0.4381], ["Si", 0.5003, 0.5126, 0.4251], ["Si", 0.8014, 0.7816, 0.4249], ["Si", 0.1259, 0.3557, 0.3771], ["Si", 0.3645, 0.1144, 0.3841], ["Si", 0.1247, 0.8648, 0.3741], ["Si", 0.381, 0.6237, 0.3767], ["Si", 0.5981, 0.3946, 0.3741], ["Si", 0.865, 0.1364, 0.3776], ["Si", 0.6335, 0.8679, 0.3821], ["Si", 0.8807, 0.6278, 0.3795], ["Si", 0.9963, 0.247, 0.3341], ["Si", 0.2499, 0.9987, 0.3359], ["Si", 0.9975, 0.7449, 0.334], ["Si", 0.2501, 0.4938, 0.3375], ["Si", 0.4893, 0.2428, 0.3389], ["Si", 0.7448, 0.0006, 0.3376], ["Si", 0.506, 0.7509, 0.3364], ["Si", 0.7494, 0.5028, 0.3377], ["Si", 0.125, 0.125, 0.2939], ["Si", 0.375, 0.375, 0.2939], ["Si", 0.125, 0.625, 0.2939], ["Si", 0.375, 0.875, 0.2939], ["Si", 0.625, 0.125, 0.2939], ["Si", 0.875, 0.375, 0.2939], ["Si", 0.625, 0.625, 0.2939], ["Si", 0.875, 0.875, 0.2939], ["Si", 0.0, 0.0, 0.2519], ["Si", 0.25, 0.25, 0.2519], ["Si", 0.0, 0.5, 0.2519], ["Si", 0.25, 0.75, 0.2519], ["Si", 0.5, 0.0, 0.2519], ["Si", 0.75, 0.25, 0.2519], ["Si", 0.5, 0.5, 0.2519], ["Si", 0.75, 0.75, 0.2519], ["Si", 0.125, 0.375, 0.2099], ["Si", 0.375, 0.125, 0.2099], ["Si", 0.125, 0.875, 0.2099], ["Si", 0.375, 0.625, 0.2099], ["Si", 0.625, 0.375, 0.2099], ["Si", 0.875, 0.125, 0.2099], ["Si", 0.625, 0.875, 0.2099], ["Si", 0.875, 0.625, 0.2099], ["Si", 0.0, 0.25, 0.1679], ["Si", 0.25, 0.0, 0.1679], ["Si", 0.0, 0.75, 0.1679], ["Si", 0.25, 0.5, 0.1679], ["Si", 0.5, 0.25, 0.1679], ["Si", 0.75, 0.0, 0.1679], ["Si", 0.5, 0.75, 0.1679], ["Si", 0.75, 0.5, 0.1679], ["Si", 0.125, 0.125, 0.1259], ["Si", 0.375, 0.375, 0.1259], ["Si", 0.125, 0.625, 0.1259], ["Si", 0.375, 0.875, 0.1259], ["Si", 0.625, 0.125, 0.1259], ["Si", 0.875, 0.375, 0.1259], ["Si", 0.625, 0.625, 0.1259], ["Si", 0.875, 0.875, 0.1259], ["Si", 0.005, 0.9928, 0.0826], ["Si", 0.2537, 0.2499, 0.0851], ["Si", 0.0019, 0.4987, 0.0825], ["Si", 0.248, 0.7552, 0.0828], ["Si", 0.5032, 0.9949, 0.0823], ["Si", 0.7559, 0.2476, 0.0866], ["Si", 0.4977, 0.5006, 0.0859], ["Si", 0.7508, 0.7525, 0.0814], ["Si", 0.1378, 0.376, 0.0423], ["Si", 0.3758, 0.1253, 0.0432], ["Si", 0.1312, 0.8781, 0.035], ["Si", 0.3766, 0.6272, 0.0444], ["Si", 0.6305, 0.3756, 0.0486], ["Si", 0.8789, 0.124, 0.045], ["Si", 0.631, 0.879, 0.0361], ["Si", 0.8761, 0.6239, 0.0392], ["Si", 0.0201, 0.235, 0.0058], ["Si", 0.2351, 0.0406, 0.9952], ["Si", 0.0254, 0.7198, 0.9967], ["Si", 0.2448, 0.5195, 0.9994], ["Si", 0.53, 0.2322, 0.0083], ["Si", 0.7443, 0.0334, 0.9969], ["Si", 0.5153, 0.7262, 0.9999], ["Si", 0.7212, 0.5152, 0.0031], ["O", 0.4184, 0.5455, 0.7477], ["O", 0.8159, 0.0165, 0.9535], ["P", 0.0748, 0.7544, 0.9075], ["O", 0.9295, 0.1429, 0.6491], ["P", 0.2752, 0.2166, 0.5944], ["P", 0.2205, 0.444, 0.819], ["O", 0.6392, 0.9136, 0.7201], ["O", 0.7325, 0.4602, 0.8761], ["O", 0.9571, 0.9744, 0.7044], ["O", 0.0391, 0.674, 0.5105], ["Zr", 0.7974, 0.2788, 0.632], ["Zr", 0.1392, 0.6997, 0.8082], ["O", 0.625, 0.1537, 0.5088], ["Zr", 0.8689, 0.3741, 0.9205], ["O", 0.4199, 0.984, 0.8673], ["O", 0.1687, 0.074, 0.8608], ["Zr", 0.8936, 0.785, 0.7181], ["O", 0.4644, 0.233, 0.8864], ["O", 0.5815, 0.2516, 0.7946], ["P", 0.6327, 0.5561, 0.8656], ["O", 0.5706, 0.0324, 0.5768], ["O", 0.2241, 0.5281, 0.5104], ["Zr", 0.3278, 0.3695, 0.5025], ["O", 0.8156, 0.8823, 0.7708], ["O", 0.4903, 0.3109, 0.9681], ["O", 0.6661, 0.6888, 0.868], ["O", 0.3073, 0.2712, 0.7042], ["O", 0.4535, 0.2383, 0.4663], ["O", 0.9768, 0.238, 0.8856], ["P", 0.5838, 0.1963, 0.4648], ["P", 0.8281, 0.8261, 0.6113], ["O", 0.2372, 0.618, 0.7075], ["O", 0.1698, 0.8745, 0.5381], ["O", 0.7377, 0.2373, 0.9136], ["O", 0.8031, 0.8079, 0.6574], ["O", 0.3038, 0.0311, 0.951], ["O", 0.9621, 0.8384, 0.6012], ["O", 0.7396, 0.6917, 0.7211], ["P", 0.3457, 0.6605, 0.7333], ["O", 0.7425, 0.4526, 0.9582], ["O", 0.0412, 0.4424, 0.9019], ["O", 0.42, 0.7287, 0.8647], ["P", 0.7874, 0.3773, 0.7358], ["O", 0.8528, 0.4479, 0.6183], ["Zr", 0.0645, 0.5411, 0.719], ["O", 0.8977, 0.459, 0.7407], ["O", 0.2404, 0.0852, 0.5825], ["O", 0.9462, 0.0, 0.8546], ["O", 0.1255, 0.6108, 0.994], ["O", 0.7556, 0.9391, 0.5181], ["O", 0.2948, 0.7239, 0.7729], ["O", 0.312, 0.5038, 0.9556], ["O", 0.6208, 0.6188, 0.6398], ["O", 0.371, 0.8676, 0.4218], ["O", 0.7001, 0.0808, 0.7638], ["Zr", 0.6129, 0.7499, 0.6827], ["Zr", 0.8044, 0.0663, 0.8924], ["P", 0.6886, 0.9334, 0.7628], ["O", 0.6534, 0.1271, 0.6404], ["O", 0.1933, 0.2508, 0.6338], ["O", 0.1174, 0.1325, 0.9881], ["Zr", 0.5069, 0.4203, 0.7792], ["O", 0.6061, 0.101, 0.4306], ["P", 0.6349, 0.0056, 0.6189], ["O", 0.1285, 0.345, 0.8375], ["O", 0.9862, 0.078, 0.555], ["O", 0.1039, 0.1566, 0.6995], ["O", 0.9003, 0.8939, 0.4348], ["O", 0.3928, 0.882, 0.5437], ["O", 0.9877, 0.743, 0.9458], ["P", 0.6716, 0.6351, 0.4926], ["O", 0.7692, 0.9598, 0.603], ["O", 0.7733, 0.7138, 0.4706], ["Zr", 0.5794, 0.9081, 0.5232], ["O", 0.5783, 0.5216, 0.823], ["O", 0.2258, 0.7149, 0.4641], ["O", 0.2058, 0.2717, 0.906], ["O", 0.2148, 0.2607, 0.4696], ["O", 0.6222, 0.6229, 0.9934], ["P", 0.0178, 0.063, 0.6746], ["O", 0.9473, 0.3054, 0.9696], ["Zr", 0.0888, 0.9697, 0.5842], ["O", 0.0901, 0.54, 0.4487], ["Zr", 0.7145, 0.5416, 0.5956], ["O", 0.4097, 0.2196, 0.607], ["O", 0.0308, 0.6977, 0.8679], ["O", 0.151, 0.5011, 0.7824], ["O", 0.4521, 0.7441, 0.9549], ["O", 0.7525, 0.1557, 0.8357], ["O", 0.6781, 0.9487, 0.8853], ["P", 0.0807, 0.9681, 0.857], ["O", 0.8748, 0.1784, 0.4751], ["O", 0.0213, 0.6981, 0.7634], ["O", 0.0894, 0.8984, 0.901], ["O", 0.8911, 0.3935, 0.4369], ["O", 0.7174, 0.5485, 0.5257], ["O", 0.5273, 0.5174, 0.8976], ["Zr", 0.5654, 0.2462, 0.5714], ["O", 0.1047, 0.3816, 0.6878], ["P", 0.707, 0.1903, 0.7941], ["Zr", 0.3693, 0.6371, 0.9134], ["O", 0.9861, 0.6587, 0.6854], ["O", 0.3929, 0.4663, 0.4536], ["O", 0.3387, 0.3777, 0.8083], ["O", 0.783, 0.3077, 0.6956], ["O", 0.1065, 0.9936, 0.6466], ["O", 0.6335, 0.3728, 0.6099], ["O", 0.6794, 0.3005, 0.4518], ["O", 0.7656, 0.2155, 0.5722], ["O", 0.4372, 0.7387, 0.7096], ["Zr", 0.5761, 0.3334, 0.9158], ["O", 0.2384, 0.5529, 0.8484], ["O", 0.124, 0.8815, 0.8231], ["O", 0.245, 0.3051, 0.5601], ["O", 0.6118, 0.5691, 0.4547], ["O", 0.5786, 0.723, 0.5119], ["O", 0.4845, 0.3624, 0.5363], ["Zr", 0.3279, 0.1103, 0.8956], ["O", 0.6627, 0.4368, 0.7441], ["O", 0.7656, 0.7315, 0.5847], ["O", 0.629, 0.1302, 0.991], ["O", 0.5964, 0.8971, 0.7965], ["O", 0.5081, 0.9508, 0.4723], ["O", 0.0942, 0.085, 0.4336], ["P", 0.1381, 0.6161, 0.4873], ["Zr", 0.8269, 0.101, 0.5278], ["P", 0.1885, 0.2693, 0.6831], ["O", 0.2012, 0.7138, 0.9205], ["P", 0.2862, 0.9227, 0.5167], ["O", 0.5737, 0.8999, 0.6403], ["Zr", 0.5455, 0.8588, 0.8552], ["P", 0.093, 0.3201, 0.885], ["O", 0.8035, 0.2788, 0.7731]]}, "structure_after_r2scan": {"lattice_angstrom": [[10.88, 0.0, 0.0], [0.0, 10.88, 0.0], [0.0, 0.0, 32.393]], "sites_fractional": [["Si", 0.9972, 0.9949, 0.41], ["Si", 0.195, 0.2015, 0.4232], ["Si", 0.9911, 0.4816, 0.4157], ["Si", 0.2725, 0.7602, 0.4138], ["Si", 0.479, 0.9779, 0.4241], ["Si", 0.8238, 0.256, 0.4384], ["Si", 0.5027, 0.5119, 0.424], ["Si", 0.8047, 0.7845, 0.424], ["Si", 0.123, 0.3606, 0.3774], ["Si", 0.3627, 0.1174, 0.3838], ["Si", 0.1256, 0.8656, 0.3731], ["Si", 0.3844, 0.6206, 0.374], ["Si", 0.6012, 0.3901, 0.3744], ["Si", 0.8654, 0.1356, 0.3773], ["Si", 0.6312, 0.8715, 0.3852], ["Si", 0.8799, 0.6296, 0.3792], ["Si", 0.9964, 0.2482, 0.3342], ["Si", 0.2509, 1.0, 0.3355], ["Si", 0.9979, 0.745, 0.3336], ["Si", 0.2492, 0.4932, 0.3366], ["Si", 0.489, 0.2419, 0.3385], ["Si", 0.7434, 0.9991, 0.3382], ["Si", 0.5097, 0.7536, 0.3365], ["Si", 0.7498, 0.5026, 0.3376], ["Si", 0.125, 0.125, 0.2939], ["Si", 0.375, 0.375, 0.2939], ["Si", 0.125, 0.625, 0.2939], ["Si", 0.375, 0.875, 0.2939], ["Si", 0.625, 0.125, 0.2939], ["Si", 0.875, 0.375, 0.2939], ["Si", 0.625, 0.625, 0.2939], ["Si", 0.875, 0.875, 0.2939], ["Si", 0.0, 0.0, 0.2519], ["Si", 0.25, 0.25, 0.2519], ["Si", 0.0, 0.5, 0.2519], ["Si", 0.25, 0.75, 0.2519], ["Si", 0.5, 0.0, 0.2519], ["Si", 0.75, 0.25, 0.2519], ["Si", 0.5, 0.5, 0.2519], ["Si", 0.75, 0.75, 0.2519], ["Si", 0.125, 0.375, 0.2099], ["Si", 0.375, 0.125, 0.2099], ["Si", 0.125, 0.875, 0.2099], ["Si", 0.375, 0.625, 0.2099], ["Si", 0.625, 0.375, 0.2099], ["Si", 0.875, 0.125, 0.2099], ["Si", 0.625, 0.875, 0.2099], ["Si", 0.875, 0.625, 0.2099], ["Si", 0.0, 0.25, 0.1679], ["Si", 0.25, 0.0, 0.1679], ["Si", 0.0, 0.75, 0.1679], ["Si", 0.25, 0.5, 0.1679], ["Si", 0.5, 0.25, 0.1679], ["Si", 0.75, 0.0, 0.1679], ["Si", 0.5, 0.75, 0.1679], ["Si", 0.75, 0.5, 0.1679], ["Si", 0.125, 0.125, 0.1259], ["Si", 0.375, 0.375, 0.1259], ["Si", 0.125, 0.625, 0.1259], ["Si", 0.375, 0.875, 0.1259], ["Si", 0.625, 0.125, 0.1259], ["Si", 0.875, 0.375, 0.1259], ["Si", 0.625, 0.625, 0.1259], ["Si", 0.875, 0.875, 0.1259], ["Si", 0.0024, 0.9955, 0.0825], ["Si", 0.2513, 0.2515, 0.085], ["Si", 0.0002, 0.4999, 0.0826], ["Si", 0.2458, 0.757, 0.0829], ["Si", 0.5011, 0.997, 0.0827], ["Si", 0.7538, 0.2494, 0.0864], ["Si", 0.4965, 0.5016, 0.0862], ["Si", 0.7495, 0.7528, 0.0818], ["Si", 0.1336, 0.3769, 0.0418], ["Si", 0.3718, 0.1254, 0.043], ["Si", 0.1276, 0.88, 0.0346], ["Si", 0.3742, 0.6287, 0.0452], ["Si", 0.6268, 0.3762, 0.0481], ["Si", 0.8761, 0.1265, 0.0442], ["Si", 0.6298, 0.8812, 0.0371], ["Si", 0.8715, 0.6229, 0.0391], ["Si", 0.0154, 0.2378, 0.0049], ["Si", 0.2292, 0.0432, 0.9953], ["Si", 0.0219, 0.7202, 0.9978], ["Si", 0.2417, 0.522, 0.0009], ["Si", 0.5254, 0.2326, 0.0086], ["Si", 0.7394, 0.0352, 0.9975], ["Si", 0.5134, 0.7306, 0.0025], ["Si", 0.714, 0.5176, 0.003], ["O", 0.3959, 0.5539, 0.7463], ["O", 0.8061, 0.0173, 0.9528], ["P", 0.0651, 0.7534, 0.9082], ["O", 0.9166, 0.1492, 0.6484], ["P", 0.2643, 0.2207, 0.5928], ["P", 0.195, 0.4441, 0.8136], ["O", 0.6039, 0.9227, 0.7198], ["O", 0.7156, 0.463, 0.8746], ["O", 0.9474, 0.9837, 0.7044], ["O", 0.0599, 0.7056, 0.51], ["Zr", 0.7888, 0.288, 0.63], ["Zr", 0.117, 0.702, 0.8076], ["O", 0.6166, 0.1541, 0.5098], ["Zr", 0.8571, 0.3757, 0.9203], ["O", 0.4016, 0.9891, 0.8655], ["O", 0.1532, 0.0749, 0.8605], ["Zr", 0.8735, 0.796, 0.7196], ["O", 0.4505, 0.2375, 0.8861], ["O", 0.567, 0.2712, 0.8], ["P", 0.6169, 0.5609, 0.8655], ["O", 0.5539, 0.0388, 0.5758], ["O", 0.2188, 0.5319, 0.5102], ["Zr", 0.3237, 0.3743, 0.5007], ["O", 0.7888, 0.907, 0.7678], ["O", 0.4817, 0.309, 0.9679], ["O", 0.6517, 0.6933, 0.8684], ["O", 0.2871, 0.2948, 0.7026], ["O", 0.4547, 0.249, 0.4642], ["O", 0.9619, 0.2382, 0.8833], ["P", 0.5814, 0.1976, 0.4653], ["P", 0.8139, 0.835, 0.6137], ["O", 0.2121, 0.6233, 0.7053], ["O", 0.2184, 0.8118, 0.5811], ["O", 0.7251, 0.2401, 0.9122], ["O", 0.7803, 0.8237, 0.6594], ["O", 0.2962, 0.0344, 0.9503], ["O", 0.9492, 0.8492, 0.6072], ["O", 0.7169, 0.7057, 0.7224], ["P", 0.3208, 0.6664, 0.7311], ["O", 0.7322, 0.4544, 0.9575], ["O", 0.0253, 0.444, 0.8984], ["O", 0.4042, 0.7314, 0.8671], ["P", 0.7642, 0.3795, 0.7338], ["O", 0.8418, 0.4571, 0.6165], ["Zr", 0.039, 0.5474, 0.7164], ["O", 0.8735, 0.4626, 0.7388], ["O", 0.229, 0.0892, 0.5815], ["O", 0.9316, 0.9949, 0.8567], ["O", 0.1222, 0.6117, 0.9928], ["O", 0.7422, 0.9412, 0.5159], ["O", 0.2685, 0.7302, 0.7704], ["O", 0.3097, 0.5053, 0.9567], ["O", 0.6082, 0.6259, 0.6403], ["O", 0.3728, 0.8649, 0.4202], ["O", 0.6489, 0.0918, 0.7645], ["Zr", 0.5905, 0.7588, 0.6826], ["Zr", 0.7889, 0.0675, 0.8928], ["P", 0.6561, 0.9442, 0.762], ["O", 0.6376, 0.1356, 0.6379], ["O", 0.1807, 0.2568, 0.632], ["O", 0.1125, 0.1357, 0.9865], ["Zr", 0.4861, 0.4312, 0.779], ["O", 0.6045, 0.0959, 0.4333], ["P", 0.6183, 0.0122, 0.6177], ["O", 0.1051, 0.3452, 0.8331], ["O", 0.988, 0.0434, 0.551], ["O", 0.0898, 0.1705, 0.6989], ["O", 0.9035, 0.8961, 0.4345], ["O", 0.4377, 0.8247, 0.5598], ["O", 0.9801, 0.7443, 0.9468], ["P", 0.668, 0.6474, 0.4882], ["O", 0.7517, 0.9645, 0.6015], ["O", 0.7846, 0.7106, 0.4694], ["Zr", 0.5658, 0.9243, 0.5203], ["O", 0.5573, 0.532, 0.823], ["O", 0.2331, 0.7014, 0.4584], ["O", 0.1928, 0.2783, 0.901], ["O", 0.2142, 0.2679, 0.467], ["O", 0.6154, 0.6249, 0.9917], ["P", 0.0057, 0.0738, 0.6748], ["O", 0.9409, 0.3062, 0.968], ["Zr", 0.0949, 0.9569, 0.5881], ["O", 0.0713, 0.5425, 0.4528], ["Zr", 0.7004, 0.5507, 0.5951], ["O", 0.3986, 0.2246, 0.6059], ["O", 0.0155, 0.7005, 0.8686], ["O", 0.1245, 0.4981, 0.7768], ["O", 0.447, 0.7581, 0.9579], ["O", 0.7421, 0.153, 0.8331], ["O", 0.6573, 0.9557, 0.8855], ["P", 0.0673, 0.9673, 0.8578], ["O", 0.8731, 0.1751, 0.4764], ["O", 0.9956, 0.7026, 0.7629], ["O", 0.0842, 0.8971, 0.9013], ["O", 0.8896, 0.3889, 0.4362], ["O", 0.6946, 0.5692, 0.5258], ["O", 0.5134, 0.5218, 0.8981], ["Zr", 0.5575, 0.2481, 0.5709], ["O", 0.0803, 0.3922, 0.6825], ["P", 0.6842, 0.1973, 0.7947], ["Zr", 0.3656, 0.6464, 0.9187], ["O", 0.9593, 0.6693, 0.6847], ["O", 0.3969, 0.4793, 0.4555], ["O", 0.3147, 0.3791, 0.8038], ["O", 0.7615, 0.3131, 0.693], ["O", 0.0984, 0.0069, 0.6474], ["O", 0.6259, 0.3781, 0.6081], ["O", 0.6808, 0.2967, 0.4526], ["O", 0.765, 0.2157, 0.5715], ["O", 0.4111, 0.7439, 0.7065], ["Zr", 0.5633, 0.3368, 0.9158], ["O", 0.2113, 0.5552, 0.8419], ["O", 0.1077, 0.8822, 0.8229], ["O", 0.2352, 0.3086, 0.5583], ["O", 0.6205, 0.5696, 0.4507], ["O", 0.5737, 0.7468, 0.4966], ["O", 0.4766, 0.3631, 0.5364], ["Zr", 0.3135, 0.1157, 0.8954], ["O", 0.6394, 0.4387, 0.7423], ["O", 0.7596, 0.7369, 0.5866], ["O", 0.6246, 0.132, 0.9903], ["O", 0.5729, 0.8943, 0.7961], ["O", 0.4643, 0.9767, 0.4758], ["O", 0.0978, 0.0864, 0.4329], ["P", 0.1395, 0.6238, 0.4858], ["Zr", 0.829, 0.0941, 0.5288], ["P", 0.1705, 0.2839, 0.6806], ["O", 0.1911, 0.709, 0.9197], ["P", 0.3065, 0.8134, 0.5443], ["O", 0.5566, 0.9086, 0.6398], ["Zr", 0.5266, 0.8625, 0.8558], ["P", 0.0758, 0.3218, 0.8813], ["O", 0.7809, 0.2771, 0.7698]]}, "definitions": "The barrier for holes is the channel's valence edge less the insulator's, and that for electrons is the insulator's conduction edge less the channel's. By our own rule, the glass's valence edge passes over one filled level for every 20 anions, which in oxides usually puts it 0.2 to 0.7 eV under the highest, and with nitrogen can put it further. Its conduction edge passes over up to as many empty levels that are spread over fewer than ten atoms.", "run_times": ["r²SCAN and HSE06 on the channel's crystal in our DFT code (8 atoms): 26 s on 16 vCPUs (Intel Xeon).", "melt, quench and vibrations of the glass with PET-MAD, 6 runs (104 atoms): 822 to 900 s each on 4 vCPUs (Intel Xeon).", "r²SCAN relaxation of the glass in our DFT code, 6 runs (104 atoms): 122 to 902 s each on 16 vCPUs (AMD EPYC, Intel Xeon).", "levels of the glass in our DFT code, once with HSE06 and twice with dielectric-dependent PBE0, 6 runs (104 atoms): 188 to 591 s each on 16 vCPUs (AMD EPYC, Intel Xeon).", "melt and quench of the insulator on the channel with PET-MAD, 10 runs (221 atoms): 608 to 1,240 s each on 16 vCPUs (AMD EPYC, Intel Xeon).", "r²SCAN relaxation of the stack in our DFT code, 10 runs (221 atoms): 130 to 341 s each on 16 vCPUs (AMD EPYC, Intel Xeon)."]}